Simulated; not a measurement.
{"formula": "MgNi3C", "space_group": "Pm-3m", "property": "the elastic constants, and the bulk, shear and Young's moduli, in a hybrid", "method": {"name": "small strains in a hybrid, starting from the crystal as relaxed in B3LYP", "program": "dft", "run_in": "B3LYP", "in_general": "The crystal is strained slightly along each independent direction, in the hybrid that relaxed it and its own magnetic order. Each cell's atoms are relaxed on a coarse k-mesh, and r²SCAN's change of stress on a fine one corrects for that, except in a magnetic or correlated insulator, or where a strain nearly closes r²SCAN's gap. The moduli are Hill's means at 0 K. The DFT code relaxes the crystal and each strained cell's atoms, and gives the stresses. Our own scripts combine them and fit the constants.", "caveats": ["Those differ slightly, which adds to the error of any difference between the runs, and can by itself fail a check."]}, "caution": "Some of these results are doubtful; see the notes after them.", "structure": {"cell": {"a": 3.819}, "sites": [["Mg", "1a", 0, 0, 0], ["Ni", "3c", 0, 0.5, 0.5], ["C", "1b", 0.5, 0.5, 0.5]], "relaxed_in": "B3LYP", "starting_structure": "a calculated one from the Materials Project"}, "values": {"bulk_modulus_in_GPa": null, "shear_modulus_in_GPa": null, "Young's_modulus_in_GPa": null}, "notes_on_the_results": {"notes": ["There are no reliable elastic constants in B3LYP. A strained cell lies 25.3 meV per atom lower than it would if its stress were linear in the strain, so the stresses give no reliable elastic constants. That can happen where a strain lets an open shell's orbitals or spins settle into another state, or where the crystal is near an instability.", "A linear fit to the stresses all the same gives, in GPa, C₁₁ = 304, C₁₂ = 97.8, C₄₄ = 50.2 (atoms relaxed under strains of about 2%). Hill's mean of those gives a bulk modulus of 166 GPa and a shear modulus of 67.2 GPa. These numbers may be far off, and don't count as results."]}, "run_times": {"this_calculation": ["r²SCAN relaxation in a fixed cell for the elastic constants, 3 runs (5 atoms, 18×18×18 k-mesh, spin-polarised, 1 step): 15 to 68 s each on 16 vCPUs (AMD EPYC), summing to 2.5 min.", "B3LYP relaxation in a fixed cell for the elastic constants, 3 runs (5 atoms, 256 k-points, spin-polarised, 1 step): 46 s to 3.8 min each on 16 vCPUs, summing to 7.0 min.", "r²SCAN single point for the elastic constants, 10 runs (5 atoms, spin-polarised): from 4 s (256 k-points) to 8 s (500 k-points) on 4 vCPUs (AMD EPYC), summing to 67 s.", "r²SCAN single point for the elastic constants, 2 runs (5 atoms, 18×18×18 k-mesh, spin-polarised): 44 to 45 s each on 4 vCPUs (AMD EPYC).", "r²SCAN single point for the elastic constants, 4 runs (5 atoms, 18×18×18 k-mesh, spin-polarised): 49 s to 3.0 min each on 16 vCPUs (AMD EPYC), summing to 7.0 min.", "r²SCAN single point for the elastic constants, with its SCF unconverged, 2 runs (5 atoms, 18×18×18 k-mesh, spin-polarised): 4.2 to 4.4 min each on 16 vCPUs.", "B3LYP single point for the elastic constants, 2 runs (5 atoms, 500 k-points, spin-polarised): 5.4 to 6.5 min each on 16 vCPUs.", "Together these used 10 vCPU-hours."]}}